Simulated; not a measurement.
{"formula": "Ta2V4Ge3N3", "space_group": "C2/c", "property": "magnetic ground state among collinear orders", "method": {"name": "r²SCAN", "program": "dft", "known_error": "On metals of V to Ni other than oxides and halides in our tests, it told rightly whether a magnet has a net moment or is an antiferromagnet in 82 of 96, made strong magnets' net moments 14% too large on average, and gave moments to 13 of 22 that have no magnetic order. Its competing phases and elements may have used any of our builds. Put on one zero, their energies agreed within 0.13 meV per atom in nine of ten, but about one magnetic run in fifty ended in another state."}, "notes": ["The moments are spins alone, and a site's is that within a sphere whose radius is about 0.4 of its atom's shortest bond.", "A label such as V1 counts that element's sites, in the structure's order.", "The values with spin–orbit coupling rest on a further run, with no atom moved and the spins started along c. All the others leave it out.", "Plain r²SCAN's moments in the antiferromagnetic metals that we tested were about right where the measured ones are large, but 1 to 2 μB too high where those are about 2 μB or less. Plain r²SCAN also gives moments, small or large, to many metals that have no magnetic order."], "caution": "Some of these results are doubtful; see the notes after them.", "structure": {"cell": {"a": 9.215, "b": 5.317, "c": 12.575, "beta": 104.28}, "sites": [["Ta", "8f", 0.0514, 0.0847, 0.9001], ["V", "8f", 0.1114, 0.419, 0.0841], ["V", "8f", 0.2209, 0.4144, 0.4164], ["Ge", "4e", 0, 0.547, 0.25], ["Ge", "8f", 0.1843, 0.1011, 0.2496], ["N", "4c", 0.25, 0.25, 0], ["N", "8f", 0.0822, 0.2473, 0.5]], "relaxed_in": "r²SCAN", "starting_structure": "a calculated one from the Open Quantum Materials Database"}, "values": {"magnetic_order": "antiferromagnetic", "kind_of_order_is_decided_in_this_method": true, "net_moment_μB_per_formula_unit": 0.0, "site_moments_μB": {"V1": [0.95, -0.95], "V2": [0.93, -0.93], "Ge1": [0.03, -0.03], "Ge2": [0.03, -0.03]}, "with_spin_orbit": {"sizes_of_spin_moments_μB": {"V": 0.94}}, "without_it_on_the_same_k_points": {"sizes_of_spin_moments_μB": {"V": 0.93}}, "list_of_orders": [{"order": "the ground state's order (spins opposed in all of the V2–V2 pairs at 2.64 Å, all of the V1–V1 pairs at 2.66 Å, all of the V1–V2 pairs at 2.66 Å, all of the bridged V1–V2 pairs at 4.08 Å, all of the V2–V2 pairs at 4.09 Å and all of the V1–V1 pairs at 4.09 Å)", "energy_meV_per_magnetic_atom": -35}, {"order": "spins opposed in all of the V2–V2 pairs at 2.64 Å, none of the V1–V1 pairs at 2.66 Å, all of the V1–V2 pairs at 2.66 Å, none of the bridged V1–V2 pairs at 4.08 Å, all of the V2–V2 pairs at 4.09 Å and all of the V1–V1 pairs at 4.09 Å (0.7 μB on V)", "energy_meV_per_magnetic_atom": -9.9}, {"order": "spins opposed in none of the V2–V2 pairs at 2.64 Å, all of the V1–V1 pairs at 2.66 Å, all of the V1–V2 pairs at 2.66 Å, none of the bridged V1–V2 pairs at 4.08 Å, none of the V2–V2 pairs at 4.09 Å and none of the V1–V1 pairs at 4.09 Å (0.6 μB on V)", "energy_meV_per_magnetic_atom": -8.3}, {"order": "parallel spins (0.4 μB on V)", "energy_meV_per_magnetic_atom": 0}]}, "ground_state": {"method": "r²SCAN", "program": "dft", "energy_above_hull_meV_per_atom": 118}, "notes_on_the_results": {"notes": ["By their coarse meshes of k-points, the list's energies can be several meV off.", "Spins are opposed in all of the V2–V2 pairs at 2.68 Å and in all of the V1–V1 pairs at 2.70 Å. The spins form (001) layers 2.0 to 4.0 Å apart, two up and two down. The pairs that N bridges at over 140° are V–N–V at 4.10 Å (178 to 180°), all opposed.", "This is the lowest state found from 53 collinear starts. The list's distances and energies, per V, are from rougher runs with fewer k-points, on the structure relaxed from parallel spins. With the two compared states relaxed and with the full k-points, this state lies 41 meV per V below parallel spins. The list leaves out further states, from −3.3 up."]}}